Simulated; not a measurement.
{"material": "Nb₃Ge on ZnS(110)", "family": "metallic compounds on III–V and II–VI semiconductors", "design": {"semiconductor": "ZnS", "face": "(110)", "contact": "Nb3Ge"}, "name": "Nb₃Ge on ZnS(110)", "semiconductor": "ZnS", "semiconductor_face": "(110)", "contact": "Nb3Ge", "contact_structure": "A15", "contact_space_group": "Pm-3n", "spin": "none, so any magnetic order is left out", "terminating_element": null, "segregated_element": null, "method": "Periodic cells of alternating semiconductor and contact, each with two interfaces and its own orientation of the contact, which takes the strain. The learned potential PET-MAD chose each cell's endings and arrangement. Our DFT code then relaxed all but the semiconductor's middle in r²SCAN (PAW, 480 eV). A barrier joins r²SCAN's Fermi level to the bulk's HSE06 band edges through the electrostatic potential in that middle, with spin–orbit coupling in the valence edge. It and the interface energy are means of the cell's two interfaces. The interface energy is against the bulk semiconductor and the strained contact, whose strain energy is the learned potential's, at the chemical potentials given, which are in the middle of any range that is left free, and against the pure element for any added atoms. That with no reservoir has each cell at the potentials that favour it least, of those that the two crystals allow. A relaxation has settled once its forces are under 0.12 eV/Å and the next step promises under 0.03 eV, or once they are under 0.35 eV/Å and two steps have gained under 0.03 eV.", "check_against_measurements": {"summary": "This method failed its comparison with measurements on such contacts. Against 47 published barriers of cleanly laid contacts on III–V crystals, nearly all pure metals and two on an antimony-covered face, it was 0.30 eV off (root mean square), and 0.19 eV too low on average. The difference between two contacts on one crystal was 0.22 eV off, which is worse than the 0.17 eV of predicting none, though the difference between two semiconductors under one metal did beat that. These compounds, the ordered alloys and interface energies are unchecked. So these values are this method's, and aren't known to be a real contact's.", "properties": {}}, "notes": ["every interface is clean and at 0 K; the search lets the outer 3 to 4 Å of each crystal mix, which for a reactive metal can take up most or all of the contact, as that may be only 11 Å thick", "the search is short and can miss the lowest arrangement, and the barriers have no image lowering or band bending", "the k-mesh is shifted to leave out the zone's centre, so states at a band's very edge aren't sampled; a negative barrier means that the Fermi level lies in the band, and its size is rough", "VASP supplied the band edges' small steps from the k-mesh to the true extrema, and the spin–orbit shift", "the comparison with measurements above has no II–VI crystal; in a separate one, electron barriers on ZnS, ZnTe and CdTe were nearly 0.4 eV too low"], "caution": "Some of these results are doubtful; see the notes after them.", "electron_barrier_eV": 1.41, "hole_barrier_eV": 1.95, "hse06_band_gap_eV": 3.36, "interface_energy_J_per_m2": 0.66, "interface_energy_with_no_reservoir_J_per_m2": 1.35, "values_are": "means over the cells", "cells_without_a_result": 0, "barrier_standard_error_eV": 0.15, "barrier_standard_error_is": "from the difference between a cell's two interfaces", "chemical_potentials_against_the_elements_eV": {"Zn": -0.98, "S": -0.98, "Nb": -0.22, "Ge": -0.67}, "cells": [{"contact_face": "(210)", "contact_strains_percent": [4.7, -0.7], "area_angstrom2": 61.6, "formula": "Ge12Nb38S39Zn34", "electron_barrier_eV": 1.36, "hole_barrier_eV": 2.0, "interface_energy_J_per_m2": 0.58, "rough_electron_barriers_at_the_semiconductors_upper_and_lower_faces_from_the_field_in_its_middle_eV": [1.12, 1.6], "k_mesh": [6, 2, 1], "largest_force_eV_per_angstrom": 0.049, "relaxation_settled": true, "thickest_mixed_layer_angstrom": 0.3, "contact_atoms": 50, "contact_atoms_over_3.6_angstrom_from_the_semiconductors": 31, "structure_from_the_learned_potential": {"lattice_angstrom": [[0.0, 5.388, 0.0], [-11.43, 0.0, 0.0], [4.964, 0.218, 37.924]], "species": ["Nb", "Nb", "Nb", "Ge", "Nb", "Nb", "Nb", "Ge", "Nb", "Ge", "Nb", "Nb", "Nb", "Nb", "Nb", "Zn", "S", "S", "S", "S", "S", "S", "Zn", "Zn", "Zn", "Zn", "Zn", "Zn", "S", "S", "S", "S", "S", "S", "Zn", "Zn", "Zn", "S", "S", "S", "Zn", "Zn", "Zn", "S", "S", "S", "Zn", "Zn", "Zn", "S", "S", "S", "Zn", "Zn", "Zn", "S", "S", "S", "Zn", "Zn", "Zn", "S", "S", "S", "Zn", "Zn", "Zn", "S", "S", "S", "Zn", "Zn", "Zn", "S", "S", "Zn", "S", "Zn", "Zn", "Zn", "Zn", "Zn", "S", "S", "S", "S", "S", "Nb", "S", "Nb", "Ge", "Nb", "Nb", "Nb", "Nb", "Ge", "Nb", "Nb", "Ge", "Nb", "Nb", "Nb", "Ge", "Nb", "Nb", "Nb", "Ge", "Nb", "Nb", "Nb", "Ge", "Nb", "Nb", "Nb", "Ge", "Nb", "Nb", "Nb", "Ge", "Nb", "Nb", "Nb", "Ge"], "cartesian_positions_angstrom": [[-1.006, 2.284, -15.711], [-5.588, 1.1, -15.313], [-8.492, 5.104, -15.15], [-11.32, 4.999, -15.134], [-2.751, 4.971, -15.15], [-5.614, 3.781, -15.101], [-10.153, 2.376, -14.466], [-3.336, 2.185, -14.222], [-7.706, 2.526, -13.397], [-6.777, 5.397, -13.108], [-1.294, 3.629, -12.989], [-4.124, 5.2, -12.972], [-1.115, 0.914, -12.94], [-9.668, 5.034, -12.808], [-5.258, 2.1, -12.221], [-10.2, 2.26, -11.724], [-8.066, 3.823, -11.275], [-3.416, 3.663, -11.294], [-0.052, 4.644, -11.224], [-5.681, 1.308, -9.769], [-1.879, 1.412, -9.591], [-9.575, 1.412, -9.503], [-3.684, 5.376, -9.569], [-7.649, 5.464, -9.513], [-0.057, 0.186, -9.056], [-5.699, 2.663, -7.774], [-1.97, 2.683, -7.664], [-9.485, 2.747, -7.596], [-3.839, 4.058, -7.653], [-7.582, 4.068, -7.653], [-0.018, 3.982, -7.474], [-1.931, 1.352, -5.723], [-9.503, 1.346, -5.717], [-5.713, 1.383, -5.779], [-11.44, 0.04, -5.658], [-7.588, 0.002, -5.717], [-3.832, -0.004, -5.727], [-11.43, 4.041, -3.81], [-7.62, 4.041, -3.81], [-3.81, 4.041, -3.81], [-9.525, 2.694, -3.81], [-5.715, 2.694, -3.81], [-1.905, 2.694, -3.81], [-9.525, 1.347, -1.905], [-5.715, 1.347, -1.905], [-1.905, 1.347, -1.905], [-7.62, 0.0, -1.905], [-3.81, 0.0, -1.905], [-11.43, 0.0, -1.905], [-7.62, 4.041, 0.0], [-3.81, 4.041, 0.0], [-11.43, 4.041, 0.0], [-5.715, 2.694, 0.0], [-1.905, 2.694, 0.0], [-9.525, 2.694, 0.0], [-5.715, 1.347, 1.905], [-1.905, 1.347, 1.905], [-9.525, 1.347, 1.905], [-3.81, 0.0, 1.905], [-11.43, 0.0, 1.905], [-7.62, 0.0, 1.905], [-3.81, 4.041, 3.81], [-11.43, 4.041, 3.81], [-7.62, 4.041, 3.81], [-1.905, 2.694, 3.81], [-9.525, 2.694, 3.81], [-5.715, 2.694, 3.81], [-1.901, 1.346, 5.722], [-9.512, 1.346, 5.744], [-5.732, 1.365, 5.734], [-11.421, 0.006, 5.689], [-7.625, -0.025, 5.745], [-3.813, 0.029, 5.676], [-0.002, 3.926, 7.532], [-3.772, 4.082, 7.575], [-5.699, 2.809, 7.573], [-7.654, 4.079, 7.738], [-1.939, 2.645, 7.658], [-9.505, 2.624, 7.707], [-0.036, 5.33, 9.25], [-3.799, 5.446, 9.444], [-7.59, 0.217, 9.522], [-5.64, 1.505, 9.474], [-1.872, 1.332, 9.601], [-9.654, 1.321, 9.647], [-3.887, 3.955, 11.25], [-0.156, 4.096, 11.678], [-0.223, 1.419, 11.664], [-6.794, 5.306, 11.889], [-5.529, 2.198, 11.953], [-9.5, 2.406, 12.84], [-3.033, 2.475, 12.984], [-4.571, 5.259, 13.274], [-10.19, 5.187, 13.532], [-7.446, 3.835, 13.797], [-1.789, 5.54, 13.74], [-7.451, 1.168, 13.911], [-0.606, 2.728, 14.071], [-5.175, 2.562, 14.782], [-9.788, 2.558, 15.491], [-5.714, 5.237, 15.868], [-2.932, 3.972, 15.781], [-8.635, 5.223, 16.004], [-2.942, 1.284, 15.892], [-0.043, 5.302, 15.849], [-7.463, 2.573, 16.533], [-0.678, 2.59, 17.04], [-5.174, 2.584, 17.641], [-1.212, 5.279, 18.135], [-9.79, 3.927, 18.197], [-4.057, 5.284, 18.197], [-9.791, 1.231, 18.211], [-6.895, 5.264, 18.238], [-2.936, 2.607, 18.756], [-7.489, 2.566, 19.353], [-0.661, 2.603, 19.904], [-8.055, 5.256, 20.475], [-5.21, 3.938, 20.51], [-10.946, 5.252, 20.443], [-5.2, 1.241, 20.516], [-2.378, 5.292, 20.489], [-9.8, 2.568, 20.99], [-2.953, 2.626, 21.655]]}, "structure_relaxed_in_r2scan": {"lattice_angstrom": [[0.0, 5.388, 0.0], [-11.43, 0.0, 0.0], [4.948, 0.211, 37.921]], "species": ["Nb", "Nb", "Nb", "Ge", "Nb", "Nb", "Nb", "Ge", "Nb", "Ge", "Nb", "Nb", "Nb", "Nb", "Nb", "Zn", "S", "S", "S", "S", "S", "S", "Zn", "Zn", "Zn", "Zn", "Zn", "Zn", "S", "S", "S", "S", "S", "S", "Zn", "Zn", "Zn", "S", "S", "S", "Zn", "Zn", "Zn", "S", "S", "S", "Zn", "Zn", "Zn", "S", "S", "S", "Zn", "Zn", "Zn", "S", "S", "S", "Zn", "Zn", "Zn", "S", "S", "S", "Zn", "Zn", "Zn", "S", "S", "S", "Zn", "Zn", "Zn", "S", "S", "Zn", "S", "Zn", "Zn", "Zn", "Zn", "Zn", "S", "S", "S", "S", "S", "Nb", "S", "Nb", "Ge", "Nb", "Nb", "Nb", "Nb", "Ge", "Nb", "Nb", "Ge", "Nb", "Nb", "Nb", "Ge", "Nb", "Nb", "Nb", "Ge", "Nb", "Nb", "Nb", "Ge", "Nb", "Nb", "Nb", "Ge", "Nb", "Nb", "Nb", "Ge", "Nb", "Nb", "Nb", "Ge"], "cartesian_positions_angstrom": [[-1.013, 2.305, -15.742], [-5.605, 1.1, -15.306], [-8.507, 5.136, -15.168], [-11.312, 5.017, -15.187], [-2.756, 5.018, -15.145], [-5.638, 3.772, -15.124], [-10.175, 2.362, -14.512], [-3.359, 2.236, -14.223], [-7.724, 2.529, -13.452], [-6.8, 5.415, -13.129], [-1.241, 3.659, -13.024], [-4.112, 5.204, -12.986], [-1.129, 0.954, -12.961], [-9.69, 4.979, -12.848], [-5.286, 2.118, -12.226], [-10.149, 2.254, -11.704], [-8.044, 3.824, -11.291], [-3.424, 3.682, -11.263], [-0.056, 4.719, -11.244], [-5.684, 1.304, -9.74], [-1.891, 1.406, -9.567], [-9.565, 1.42, -9.5], [-3.704, 5.368, -9.568], [-7.641, 5.438, -9.535], [-0.05, 0.194, -9.064], [-5.695, 2.656, -7.773], [-1.97, 2.682, -7.658], [-9.479, 2.75, -7.597], [-3.838, 4.052, -7.632], [-7.579, 4.066, -7.646], [-0.013, 3.984, -7.48], [-1.927, 1.351, -5.712], [-9.504, 1.347, -5.714], [-5.714, 1.38, -5.768], [-11.438, 0.04, -5.663], [-7.588, 0.003, -5.719], [-3.832, -0.001, -5.723], [-11.43, 4.041, -3.81], [-7.62, 4.041, -3.81], [-3.81, 4.041, -3.81], [-9.525, 2.694, -3.81], [-5.715, 2.694, -3.81], [-1.905, 2.694, -3.81], [-9.525, 1.347, -1.905], [-5.715, 1.347, -1.905], [-1.905, 1.347, -1.905], [-7.62, 0.0, -1.905], [-3.81, 0.0, -1.905], [-11.43, 0.0, -1.905], [-7.62, 4.041, 0.0], [-3.81, 4.041, 0.0], [-11.43, 4.041, 0.0], [-5.715, 2.694, 0.0], [-1.905, 2.694, 0.0], [-9.525, 2.694, 0.0], [-5.715, 1.347, 1.905], [-1.905, 1.347, 1.905], [-9.525, 1.347, 1.905], [-3.81, 0.0, 1.905], [-11.43, 0.0, 1.905], [-7.62, 0.0, 1.905], [-3.81, 4.041, 3.81], [-11.43, 4.041, 3.81], [-7.62, 4.041, 3.81], [-1.905, 2.694, 3.81], [-9.525, 2.694, 3.81], [-5.715, 2.694, 3.81], [-1.9, 1.345, 5.714], [-9.506, 1.346, 5.728], [-5.727, 1.362, 5.728], [-11.418, 0.016, 5.684], [-7.621, -0.022, 5.744], [-3.809, 0.026, 5.685], [0.002, 3.935, 7.513], [-3.768, 4.082, 7.587], [-5.687, 2.801, 7.576], [-7.637, 4.077, 7.728], [-1.932, 2.651, 7.65], [-9.5, 2.636, 7.684], [-0.018, 5.31, 9.26], [-3.772, 5.43, 9.498], [-7.598, 0.22, 9.53], [-5.637, 1.473, 9.464], [-1.858, 1.347, 9.581], [-9.639, 1.336, 9.601], [-3.873, 3.899, 11.282], [-0.081, 4.248, 11.579], [-0.2, 1.467, 11.621], [-6.769, 5.299, 11.9], [-5.536, 2.159, 11.95], [-9.524, 2.393, 12.852], [-3.049, 2.39, 13.034], [-4.564, 5.236, 13.278], [-10.214, 5.195, 13.505], [-7.438, 3.851, 13.825], [-1.754, 5.506, 13.8], [-7.438, 1.173, 13.919], [-0.644, 2.7, 14.031], [-5.175, 2.547, 14.791], [-9.824, 2.583, 15.486], [-5.698, 5.226, 15.852], [-2.938, 3.95, 15.834], [-8.656, 5.23, 16.01], [-2.966, 1.26, 15.905], [-0.025, 5.301, 15.869], [-7.492, 2.584, 16.501], [-0.68, 2.568, 17.06], [-5.174, 2.586, 17.647], [-1.23, 5.263, 18.119], [-9.812, 3.941, 18.192], [-4.074, 5.279, 18.197], [-9.813, 1.237, 18.214], [-6.904, 5.299, 18.23], [-2.972, 2.582, 18.74], [-7.508, 2.57, 19.332], [-0.673, 2.579, 19.902], [-8.095, 5.258, 20.427], [-5.235, 3.93, 20.47], [-10.969, 5.243, 20.44], [-5.242, 1.238, 20.484], [-2.395, 5.308, 20.468], [-9.838, 2.58, 20.975], [-2.988, 2.637, 21.626]]}}, {"contact_face": "(110)", "contact_strains_percent": [4.7, 4.7], "area_angstrom2": 41.1, "formula": "Ge6Nb21S30Zn25", "electron_barrier_eV": 1.39, "hole_barrier_eV": 1.96, "interface_energy_J_per_m2": 0.42, "rough_electron_barriers_at_the_semiconductors_upper_and_lower_faces_from_the_field_in_its_middle_eV": [1.32, 1.47], "k_mesh": [6, 4, 1], "largest_force_eV_per_angstrom": 0.089, "relaxation_settled": true, "thickest_mixed_layer_angstrom": 1.5, "contact_atoms": 27, "contact_atoms_over_3.6_angstrom_from_the_semiconductors": 13, "structure_from_the_learned_potential": {"lattice_angstrom": [[0.0, 5.388, 0.0], [-7.62, 0.0, 0.0], [-1.587, -0.135, 38.32]], "species": ["Ge", "Ge", "Nb", "Nb", "Nb", "Nb", "S", "Nb", "S", "S", "S", "Zn", "S", "Zn", "S", "Zn", "S", "Zn", "Zn", "Zn", "S", "S", "S", "S", "Zn", "Zn", "S", "S", "Zn", "Zn", "S", "S", "Zn", "Zn", "S", "S", "Zn", "Zn", "S", "S", "Zn", "Zn", "S", "S", "Zn", "Zn", "S", "S", "Zn", "Zn", "S", "S", "Zn", "Zn", "Zn", "S", "Zn", "S", "S", "S", "Nb", "S", "Nb", "Zn", "Nb", "Nb", "Ge", "Ge", "Nb", "Nb", "Nb", "Nb", "Nb", "Nb", "Ge", "Ge", "Nb", "Nb", "Nb", "Nb", "Nb", "Nb"], "cartesian_positions_angstrom": [[-6.361, 1.034, -16.8], [-2.512, 3.734, -16.635], [-5.18, 3.502, -15.594], [-3.51, 1.021, -15.565], [-0.581, 2.382, -15.098], [-0.566, 5.016, -14.819], [-4.942, 5.248, -13.969], [-2.943, 3.82, -13.849], [-6.314, 2.378, -13.683], [-2.122, 1.409, -13.42], [-0.082, 4.242, -11.494], [-5.844, 2.881, -11.391], [-3.73, 3.893, -11.392], [-1.762, 2.743, -11.149], [-5.728, 1.364, -9.616], [-3.815, 5.411, -9.587], [-1.886, 1.304, -9.426], [-7.606, 5.367, -9.501], [-5.7, 2.67, -7.655], [-1.919, 2.721, -7.568], [-3.825, 4.064, -7.655], [-7.603, 4.024, -7.607], [-5.71, 1.352, -5.731], [-1.909, 1.338, -5.702], [-3.818, -0.007, -5.716], [0.009, 0.002, -5.707], [-3.81, 4.041, -3.81], [0.0, 4.041, -3.81], [-1.905, 2.694, -3.81], [-5.715, 2.694, -3.81], [-1.905, 1.347, -1.905], [-5.715, 1.347, -1.905], [0.0, 0.0, -1.905], [-3.81, 0.0, -1.905], [0.0, 4.041, 0.0], [-3.81, 4.041, 0.0], [-5.715, 2.694, 0.0], [-1.905, 2.694, 0.0], [-5.715, 1.347, 1.905], [-1.905, 1.347, 1.905], [-3.81, 0.0, 1.905], [0.0, 0.0, 1.905], [-3.81, 4.041, 3.81], [0.0, 4.041, 3.81], [-1.905, 2.694, 3.81], [-5.715, 2.694, 3.81], [-1.934, 1.356, 5.726], [-5.683, 1.348, 5.736], [0.001, 0.057, 5.658], [-3.809, -0.044, 5.753], [-7.596, 3.961, 7.454], [-3.829, 4.083, 7.75], [-1.925, 2.722, 7.636], [-5.698, 2.657, 7.678], [-7.494, 5.361, 9.174], [-1.733, 1.273, 9.438], [-3.835, 0.212, 9.579], [-5.847, 1.477, 9.679], [-0.072, 4.269, 11.429], [-4.035, 4.842, 11.766], [-0.314, 1.507, 11.74], [-2.553, 2.326, 12.086], [-6.002, 4.924, 13.092], [-5.754, 2.175, 13.324], [-1.368, 3.818, 13.583], [-3.007, 0.668, 13.697], [-0.31, 0.874, 14.716], [-4.1, 3.59, 14.874], [-7.021, 3.585, 15.479], [-4.978, 0.831, 15.57], [-2.17, 4.917, 16.436], [-2.186, 2.218, 16.361], [-5.104, 3.58, 17.387], [-6.908, 0.847, 17.325], [-4.09, 0.866, 18.209], [-0.277, 3.558, 18.192], [-3.114, 3.545, 19.067], [-1.275, 0.875, 18.998], [-5.988, 4.902, 20.053], [-5.988, 2.206, 19.993], [-1.204, 3.621, 20.9], [-3.147, 0.836, 20.883]]}, "structure_relaxed_in_r2scan": {"lattice_angstrom": [[0.0, 5.388, 0.0], [-7.62, 0.0, 0.0], [-1.602, -0.157, 38.276]], "species": ["Ge", "Ge", "Nb", "Nb", "Nb", "Nb", "S", "Nb", "S", "S", "S", "Zn", "S", "Zn", "S", "Zn", "S", "Zn", "Zn", "Zn", "S", "S", "S", "S", "Zn", "Zn", "S", "S", "Zn", "Zn", "S", "S", "Zn", "Zn", "S", "S", "Zn", "Zn", "S", "S", "Zn", "Zn", "S", "S", "Zn", "Zn", "S", "S", "Zn", "Zn", "S", "S", "Zn", "Zn", "Zn", "S", "Zn", "S", "S", "S", "Nb", "S", "Nb", "Zn", "Nb", "Nb", "Ge", "Ge", "Nb", "Nb", "Nb", "Nb", "Nb", "Nb", "Ge", "Ge", "Nb", "Nb", "Nb", "Nb", "Nb", "Nb"], "cartesian_positions_angstrom": [[-6.322, 1.04, -16.833], [-2.536, 3.75, -16.689], [-5.23, 3.598, -15.636], [-3.519, 1.055, -15.605], [-0.608, 2.441, -15.095], [-0.669, 5.085, -14.894], [-4.943, 5.31, -13.978], [-3.017, 3.818, -13.916], [-6.321, 2.398, -13.723], [-2.152, 1.455, -13.422], [-0.064, 4.232, -11.464], [-5.837, 2.876, -11.408], [-3.73, 3.896, -11.405], [-1.755, 2.76, -11.14], [-5.716, 1.364, -9.611], [-3.812, 5.407, -9.607], [-1.881, 1.295, -9.425], [-7.59, 5.362, -9.489], [-5.693, 2.671, -7.658], [-1.915, 2.717, -7.577], [-3.817, 4.059, -7.658], [-7.599, 4.018, -7.593], [-5.706, 1.35, -5.728], [-1.907, 1.337, -5.7], [-3.814, -0.01, -5.728], [0.012, 0.004, -5.713], [-3.81, 4.041, -3.81], [0.0, 4.041, -3.81], [-1.905, 2.694, -3.81], [-5.715, 2.694, -3.81], [-1.905, 1.347, -1.905], [-5.715, 1.347, -1.905], [0.0, 0.0, -1.905], [-3.81, 0.0, -1.905], [0.0, 4.041, 0.0], [-3.81, 4.041, 0.0], [-5.715, 2.694, 0.0], [-1.905, 2.694, 0.0], [-5.715, 1.347, 1.905], [-1.905, 1.347, 1.905], [-3.81, 0.0, 1.905], [0.0, 0.0, 1.905], [-3.81, 4.041, 3.81], [0.0, 4.041, 3.81], [-1.905, 2.694, 3.81], [-5.715, 2.694, 3.81], [-1.925, 1.359, 5.72], [-5.675, 1.353, 5.736], [0.009, 0.064, 5.659], [-3.801, -0.039, 5.752], [-7.577, 3.964, 7.451], [-3.812, 4.103, 7.755], [-1.917, 2.737, 7.629], [-5.67, 2.672, 7.678], [-7.482, 5.382, 9.162], [-1.723, 1.29, 9.416], [-3.822, 0.233, 9.62], [-5.835, 1.496, 9.678], [-0.154, 4.358, 11.463], [-4.028, 4.797, 11.796], [-0.287, 1.675, 11.711], [-2.6, 2.322, 12.02], [-6.022, 4.842, 13.094], [-5.683, 2.144, 13.211], [-1.419, 3.694, 13.654], [-3.085, 0.754, 13.693], [-0.377, 0.847, 14.676], [-4.067, 3.558, 14.884], [-7.038, 3.537, 15.427], [-5.006, 0.805, 15.499], [-2.171, 4.887, 16.441], [-2.168, 2.201, 16.378], [-5.128, 3.604, 17.35], [-6.936, 0.838, 17.287], [-4.118, 0.866, 18.157], [-0.297, 3.571, 18.163], [-3.133, 3.55, 18.976], [-1.302, 0.884, 18.945], [-5.995, 4.896, 19.92], [-6.002, 2.194, 19.914], [-1.248, 3.604, 20.85], [-3.178, 0.847, 20.835]]}}, {"contact_face": "(100)", "contact_strains_percent": [4.7, -1.3], "area_angstrom2": 82.1, "formula": "Ge21Nb61S59Zn54", "electron_barrier_eV": 1.46, "hole_barrier_eV": 1.9, "interface_energy_J_per_m2": 0.74, "rough_electron_barriers_at_the_semiconductors_upper_and_lower_faces_from_the_field_in_its_middle_eV": [1.81, 1.11], "k_mesh": [6, 2, 1], "largest_force_eV_per_angstrom": 0.111, "relaxation_settled": true, "thickest_mixed_layer_angstrom": 0.7, "contact_atoms": 82, "contact_atoms_over_3.6_angstrom_from_the_semiconductors": 58, "structure_from_the_learned_potential": {"lattice_angstrom": [[0.0, 5.388, 0.0], [-15.24, 0.0, 0.0], [3.862, -2.411, 44.591]], "species": ["Nb", "Ge", "Nb", "Nb", "Nb", "Nb", "Nb", "Ge", "Ge", "Nb", "Nb", "Nb", "Ge", "Ge", "Ge", "Nb", "Nb", "Nb", "Nb", "Nb", "Nb", "S", "Zn", "Nb", "Zn", "S", "Zn", "S", "S", "S", "S", "Zn", "Zn", "S", "S", "S", "Zn", "Zn", "Zn", "S", "S", "S", "S", "Zn", "Zn", "Zn", "Zn", "Zn", "Zn", "Zn", "S", "S", "S", "S", "S", "S", "S", "S", "Zn", "Zn", "Zn", "Zn", "S", "S", "S", "S", "Zn", "Zn", "Zn", "Zn", "S", "S", "S", "S", "Zn", "Zn", "Zn", "Zn", "S", "S", "S", "S", "Zn", "Zn", "Zn", "Zn", "S", "S", "S", "S", "Zn", "Zn", "Zn", "Zn", "S", "S", "S", "S", "Zn", "Zn", "Zn", "Zn", "S", "S", "S", "S", "Zn", "Zn", "Zn", "Zn", "S", "S", "S", "S", "Zn", "Zn", "Zn", "Zn", "S", "Zn", "Zn", "Zn", "Zn", "S", "S", "S", "Zn", "S", "Zn", "S", "S", "Zn", "S", "S", "S", "Nb", "Nb", "Nb", "Nb", "Nb", "Nb", "Ge", "Ge", "Ge", "Nb", "Nb", "Nb", "Ge", "Ge", "Nb", "Nb", "Nb", "Ge", "Nb", "Nb", "Nb", "Nb", "Nb", "Nb", "Ge", "Ge", "Ge", "Nb", "Nb", "Nb", "Nb", "Nb", "Nb", "Nb", "Nb", "Nb", "Nb", "Nb", "Nb", "Nb", "Nb", "Nb", "Ge", "Ge", "Ge", "Nb", "Nb", "Nb", "Ge", "Ge", "Ge", "Nb", "Nb", "Nb", "Nb", "Nb", "Nb", "Nb", "Nb", "Nb"], "cartesian_positions_angstrom": [[-6.129, 0.439, -18.125], [-3.578, 1.751, -18.16], [-1.02, 3.055, -18.083], [-11.206, 0.376, -18.063], [-6.124, 3.119, -18.084], [-11.18, 3.054, -18.043], [-1.04, 0.379, -18.031], [-8.673, 1.718, -18.062], [-13.754, 1.708, -18.054], [-13.807, 4.398, -16.66], [-3.558, 4.428, -16.657], [-8.664, 4.538, -16.544], [-6.032, 4.536, -15.747], [-11.338, 4.425, -15.703], [-1.056, 4.334, -15.67], [-12.495, 1.731, -15.626], [-2.362, 1.764, -15.635], [-4.765, 1.769, -15.621], [-7.3, 1.863, -15.604], [-15.048, 1.663, -15.479], [-9.907, 1.553, -15.459], [-8.852, 3.384, -14.361], [-3.635, 4.967, -13.954], [-7.724, 5.311, -13.729], [-0.003, 5.024, -13.458], [-5.839, 1.509, -13.361], [-11.69, 5.092, -13.34], [-13.436, 1.316, -13.322], [-1.647, 1.393, -13.304], [-9.752, 0.974, -12.971], [-3.782, 4.135, -11.665], [-1.934, 2.752, -11.426], [-5.685, 2.82, -11.422], [-15.222, 4.016, -11.42], [-7.603, 4.12, -11.401], [-11.491, 3.912, -11.384], [-13.39, 2.607, -11.338], [-9.48, 2.71, -11.326], [-3.811, 5.404, -9.652], [-5.689, 1.392, -9.578], [-1.917, 1.366, -9.565], [-13.338, 1.286, -9.472], [-9.531, 1.336, -9.459], [-11.419, 5.351, -9.514], [-0.028, 5.391, -9.514], [-7.595, 5.433, -9.484], [-5.692, 2.699, -7.63], [-1.929, 2.687, -7.624], [-13.339, 2.687, -7.589], [-9.512, 2.7, -7.569], [-3.807, 4.076, -7.704], [-0.014, 4.028, -7.629], [-7.602, 4.046, -7.615], [-11.431, 4.027, -7.604], [-13.341, 1.335, -5.707], [-9.519, 1.335, -5.7], [-5.702, 1.353, -5.731], [-1.914, 1.346, -5.725], [-11.429, 0.001, -5.696], [-7.604, 0.002, -5.697], [-3.811, -0.013, -5.729], [-0.011, -0.006, -5.708], [-11.43, 4.041, -3.81], [-7.62, 4.041, -3.81], [-3.81, 4.041, -3.81], [0.0, 4.041, -3.81], [-9.525, 2.694, -3.81], [-5.715, 2.694, -3.81], [-1.905, 2.694, -3.81], [-13.335, 2.694, -3.81], [-9.525, 1.347, -1.905], [-5.715, 1.347, -1.905], [-1.905, 1.347, -1.905], [-13.335, 1.347, -1.905], [-7.62, 0.0, -1.905], [-3.81, 0.0, -1.905], [0.0, 0.0, -1.905], [-11.43, 0.0, -1.905], [-7.62, 4.041, 0.0], [-3.81, 4.041, 0.0], [0.0, 4.041, 0.0], [-11.43, 4.041, 0.0], [-5.715, 2.694, 0.0], [-1.905, 2.694, 0.0], [-13.335, 2.694, 0.0], [-9.525, 2.694, 0.0], [-5.715, 1.347, 1.905], [-1.905, 1.347, 1.905], [-13.335, 1.347, 1.905], [-9.525, 1.347, 1.905], [-3.81, 0.0, 1.905], [0.0, 0.0, 1.905], [-11.43, 0.0, 1.905], [-7.62, 0.0, 1.905], [-3.81, 4.041, 3.81], [0.0, 4.041, 3.81], [-11.43, 4.041, 3.81], [-7.62, 4.041, 3.81], [-1.905, 2.694, 3.81], [-13.335, 2.694, 3.81], [-9.525, 2.694, 3.81], [-5.715, 2.694, 3.81], [-1.894, 1.347, 5.721], [-13.324, 1.351, 5.737], [-9.536, 1.351, 5.71], [-5.728, 1.323, 5.67], [0.017, 0.005, 5.715], [-11.418, -0.021, 5.747], [-7.653, -0.016, 5.741], [-3.806, 0.013, 5.694], [-3.801, 4.03, 7.578], [-15.233, 4.038, 7.633], [-7.646, 4.038, 7.66], [-11.427, 4.039, 7.677], [-5.747, 2.724, 7.515], [-1.896, 2.696, 7.617], [-13.316, 2.704, 7.643], [-9.529, 2.621, 7.684], [-5.732, 1.302, 9.342], [-3.791, 5.435, 9.432], [-15.216, 5.368, 9.52], [-11.368, 5.448, 9.558], [-7.717, 5.419, 9.588], [-1.855, 1.329, 9.535], [-13.363, 1.347, 9.571], [-9.535, 1.391, 9.602], [-5.624, 2.749, 11.087], [-3.656, 3.975, 11.257], [-1.842, 2.563, 11.476], [-11.86, 4.231, 11.58], [-0.02, 4.106, 11.558], [-13.341, 2.468, 11.544], [-7.385, 4.141, 11.621], [-9.75, 0.96, 12.672], [-4.965, 1.078, 12.674], [-13.678, 4.67, 13.661], [-3.524, 4.676, 13.695], [-8.55, 4.569, 13.867], [-11.124, 4.678, 13.867], [-6.097, 4.653, 13.887], [-0.984, 4.742, 13.839], [-2.188, 2.03, 13.925], [-12.482, 1.982, 13.94], [-7.327, 2.167, 14.191], [-9.87, 2.021, 14.859], [-4.774, 2.067, 14.898], [-14.949, 1.977, 14.91], [-14.944, 4.699, 16.278], [-4.778, 4.717, 16.342], [-7.328, 0.672, 16.334], [-2.283, 0.673, 16.298], [-12.419, 3.359, 16.306], [-9.862, 4.71, 16.385], [-2.255, 3.378, 16.308], [-12.407, 0.64, 16.309], [-7.308, 3.402, 16.514], [-9.877, 2.002, 17.583], [-4.798, 2.009, 17.59], [-14.959, 2.002, 17.493], [-7.338, 1.993, 18.942], [-2.248, 2.02, 18.868], [-12.421, 2.011, 18.87], [-8.604, 4.715, 18.904], [-3.517, 4.707, 18.866], [-13.684, 4.702, 18.832], [-11.163, 4.7, 18.877], [-6.07, 4.722, 18.904], [-0.997, 4.716, 18.837], [-9.888, 2.011, 20.167], [-4.782, 2.018, 20.174], [-14.955, 2.016, 20.118], [-7.34, 0.668, 21.457], [-2.251, 0.676, 21.413], [-12.418, 0.667, 21.421], [-7.34, 3.363, 21.457], [-2.248, 3.367, 21.416], [-12.421, 3.355, 21.423], [-9.883, 4.702, 21.451], [-4.796, 4.706, 21.442], [-14.956, 4.71, 21.397], [-9.879, 2.006, 22.724], [-4.801, 2.013, 22.718], [-14.952, 2.016, 22.694], [-7.342, 2.003, 23.991], [-2.257, 2.028, 23.953], [-12.418, 2.014, 23.977], [-8.594, 4.702, 24.009], [-3.521, 4.722, 23.987], [-13.669, 4.704, 23.962], [-11.154, 4.694, 24.01], [-6.071, 4.697, 24.008], [-0.997, 4.727, 23.954], [-9.874, 1.995, 25.34], [-4.796, 2.012, 25.31], [-14.957, 2.026, 25.272]]}, "structure_relaxed_in_r2scan": {"lattice_angstrom": [[0.0, 5.388, 0.0], [-15.24, 0.0, 0.0], [3.886, -2.451, 44.561]], "species": ["Nb", "Ge", "Nb", "Nb", "Nb", "Nb", "Nb", "Ge", "Ge", "Nb", "Nb", "Nb", "Ge", "Ge", "Ge", "Nb", "Nb", "Nb", "Nb", "Nb", "Nb", "S", "Zn", "Nb", "Zn", "S", "Zn", "S", "S", "S", "S", "Zn", "Zn", "S", "S", "S", "Zn", "Zn", "Zn", "S", "S", "S", "S", "Zn", "Zn", "Zn", "Zn", "Zn", "Zn", "Zn", "S", "S", "S", "S", "S", "S", "S", "S", "Zn", "Zn", "Zn", "Zn", "S", "S", "S", "S", "Zn", "Zn", "Zn", "Zn", "S", "S", "S", "S", "Zn", "Zn", "Zn", "Zn", "S", "S", "S", "S", "Zn", "Zn", "Zn", "Zn", "S", "S", "S", "S", "Zn", "Zn", "Zn", "Zn", "S", "S", "S", "S", "Zn", "Zn", "Zn", "Zn", "S", "S", "S", "S", "Zn", "Zn", "Zn", "Zn", "S", "S", "S", "S", "Zn", "Zn", "Zn", "Zn", "S", "Zn", "Zn", "Zn", "Zn", "S", "S", "S", "Zn", "S", "Zn", "S", "S", "Zn", "S", "S", "S", "Nb", "Nb", "Nb", "Nb", "Nb", "Nb", "Ge", "Ge", "Ge", "Nb", "Nb", "Nb", "Ge", "Ge", "Nb", "Nb", "Nb", "Ge", "Nb", "Nb", "Nb", "Nb", "Nb", "Nb", "Ge", "Ge", "Ge", "Nb", "Nb", "Nb", "Nb", "Nb", "Nb", "Nb", "Nb", "Nb", "Nb", "Nb", "Nb", "Nb", "Nb", "Nb", "Ge", "Ge", "Ge", "Nb", "Nb", "Nb", "Ge", "Ge", "Ge", "Nb", "Nb", "Nb", "Nb", "Nb", "Nb", "Nb", "Nb", "Nb"], "cartesian_positions_angstrom": [[-6.125, 0.474, -18.126], [-3.588, 1.785, -18.143], [-1.04, 3.124, -18.099], [-11.213, 0.435, -18.079], [-6.134, 3.163, -18.092], [-11.212, 3.128, -18.066], [-1.054, 0.444, -18.041], [-8.68, 1.76, -18.082], [-13.754, 1.757, -18.068], [-13.801, 4.4, -16.616], [-3.546, 4.478, -16.619], [-8.668, 4.552, -16.554], [-6.048, 4.575, -15.766], [-11.305, 4.458, -15.731], [-1.046, 4.384, -15.7], [-12.516, 1.804, -15.623], [-2.356, 1.918, -15.636], [-4.774, 1.873, -15.607], [-7.298, 1.83, -15.602], [-15.046, 1.707, -15.504], [-9.932, 1.6, -15.472], [-8.795, 3.372, -14.392], [-3.534, 5.051, -13.927], [-7.736, 5.291, -13.686], [0.018, 5.045, -13.469], [-5.836, 1.438, -13.341], [-11.695, 5.078, -13.363], [-13.432, 1.285, -13.301], [-1.712, 1.335, -13.288], [-9.765, 1.005, -12.98], [-3.782, 4.118, -11.674], [-1.942, 2.716, -11.442], [-5.677, 2.783, -11.435], [-15.226, 3.984, -11.434], [-7.602, 4.086, -11.366], [-11.485, 3.897, -11.384], [-13.382, 2.587, -11.348], [-9.482, 2.691, -11.315], [-3.803, 5.379, -9.661], [-5.681, 1.375, -9.568], [-1.911, 1.347, -9.561], [-13.34, 1.27, -9.474], [-9.524, 1.314, -9.45], [-11.42, 5.337, -9.521], [-0.026, 5.367, -9.535], [-7.583, 5.416, -9.47], [-5.686, 2.69, -7.632], [-1.924, 2.677, -7.633], [-13.34, 2.679, -7.6], [-9.513, 2.693, -7.572], [-3.802, 4.061, -7.701], [-0.013, 4.018, -7.634], [-7.599, 4.03, -7.599], [-11.43, 4.016, -7.604], [-13.342, 1.333, -5.708], [-9.519, 1.331, -5.696], [-5.7, 1.348, -5.728], [-1.91, 1.343, -5.727], [-11.431, -0.004, -5.707], [-7.603, -0.0, -5.702], [-3.807, -0.021, -5.739], [-0.01, -0.013, -5.72], [-11.43, 4.041, -3.81], [-7.62, 4.041, -3.81], [-3.81, 4.041, -3.81], [0.0, 4.041, -3.81], [-9.525, 2.694, -3.81], [-5.715, 2.694, -3.81], [-1.905, 2.694, -3.81], [-13.335, 2.694, -3.81], [-9.525, 1.347, -1.905], [-5.715, 1.347, -1.905], [-1.905, 1.347, -1.905], [-13.335, 1.347, -1.905], [-7.62, 0.0, -1.905], [-3.81, 0.0, -1.905], [0.0, 0.0, -1.905], [-11.43, 0.0, -1.905], [-7.62, 4.041, 0.0], [-3.81, 4.041, 0.0], [0.0, 4.041, 0.0], [-11.43, 4.041, 0.0], [-5.715, 2.694, 0.0], [-1.905, 2.694, 0.0], [-13.335, 2.694, 0.0], [-9.525, 2.694, 0.0], [-5.715, 1.347, 1.905], [-1.905, 1.347, 1.905], [-13.335, 1.347, 1.905], [-9.525, 1.347, 1.905], [-3.81, 0.0, 1.905], [0.0, 0.0, 1.905], [-11.43, 0.0, 1.905], [-7.62, 0.0, 1.905], [-3.81, 4.041, 3.81], [0.0, 4.041, 3.81], [-11.43, 4.041, 3.81], [-7.62, 4.041, 3.81], [-1.905, 2.694, 3.81], [-13.335, 2.694, 3.81], [-9.525, 2.694, 3.81], [-5.715, 2.694, 3.81], [-1.896, 1.343, 5.715], [-13.332, 1.351, 5.743], [-9.545, 1.346, 5.702], [-5.73, 1.322, 5.667], [0.014, -0.0, 5.726], [-11.429, -0.025, 5.758], [-7.658, -0.014, 5.744], [-3.809, 0.012, 5.698], [-3.808, 4.017, 7.566], [-15.239, 4.027, 7.637], [-7.654, 4.036, 7.647], [-11.442, 4.039, 7.685], [-5.759, 2.723, 7.515], [-1.902, 2.689, 7.621], [-13.324, 2.697, 7.665], [-9.54, 2.628, 7.67], [-5.735, 1.31, 9.347], [-3.81, 5.413, 9.426], [-15.227, 5.339, 9.543], [-11.39, 5.447, 9.583], [-7.719, 5.424, 9.576], [-1.869, 1.297, 9.515], [-13.389, 1.353, 9.606], [-9.547, 1.386, 9.574], [-5.619, 2.733, 11.127], [-3.647, 3.955, 11.233], [-1.863, 2.508, 11.473], [-11.939, 4.253, 11.584], [-0.089, 4.078, 11.561], [-13.421, 2.48, 11.6], [-7.367, 4.159, 11.592], [-9.758, 0.902, 12.654], [-4.888, 1.052, 12.658], [-13.682, 4.63, 13.688], [-3.538, 4.634, 13.69], [-8.584, 4.473, 13.814], [-11.143, 4.685, 13.864], [-6.12, 4.718, 13.861], [-0.989, 4.849, 13.845], [-2.179, 2.084, 13.959], [-12.46, 1.968, 14.007], [-7.298, 2.119, 14.207], [-9.862, 1.986, 14.826], [-4.737, 2.121, 14.863], [-14.94, 1.979, 14.884], [-14.957, 4.707, 16.299], [-4.779, 4.715, 16.341], [-7.333, 0.693, 16.418], [-2.268, 0.714, 16.308], [-12.43, 3.374, 16.322], [-9.86, 4.717, 16.371], [-2.242, 3.4, 16.344], [-12.424, 0.663, 16.348], [-7.304, 3.387, 16.488], [-9.878, 2.006, 17.562], [-4.802, 2.006, 17.549], [-14.958, 2.016, 17.493], [-7.344, 2.021, 18.948], [-2.257, 2.037, 18.866], [-12.418, 2.036, 18.876], [-8.573, 4.711, 18.9], [-3.499, 4.717, 18.856], [-13.644, 4.696, 18.839], [-11.171, 4.763, 18.887], [-6.096, 4.783, 18.911], [-1.029, 4.758, 18.848], [-9.886, 2.041, 20.188], [-4.789, 2.053, 20.182], [-14.96, 2.044, 20.136], [-7.333, 0.681, 21.443], [-2.257, 0.695, 21.396], [-12.412, 0.681, 21.41], [-7.343, 3.382, 21.456], [-2.248, 3.395, 21.403], [-12.411, 3.383, 21.422], [-9.875, 4.728, 21.435], [-4.79, 4.715, 21.42], [-14.953, 4.733, 21.388], [-9.87, 2.022, 22.691], [-4.791, 2.027, 22.667], [-14.94, 2.034, 22.639], [-7.332, 2.021, 23.963], [-2.246, 2.031, 23.933], [-12.409, 2.039, 23.957], [-8.553, 4.736, 23.976], [-3.502, 4.761, 23.949], [-13.635, 4.748, 23.93], [-11.172, 4.702, 23.982], [-6.09, 4.717, 23.974], [-1.027, 4.718, 23.937], [-9.86, 2.009, 25.329], [-4.798, 2.014, 25.292], [-14.946, 2.034, 25.251]]}}, {"contact_face": "(100)", "contact_strains_percent": [4.7, -1.3], "area_angstrom2": 82.1, "formula": "Ge18Nb50S60Zn56", "electron_barrier_eV": 1.44, "hole_barrier_eV": 1.92, "interface_energy_J_per_m2": 0.87, "rough_electron_barriers_at_the_semiconductors_upper_and_lower_faces_from_the_field_in_its_middle_eV": [1.86, 1.01], "k_mesh": [4, 4, 1], "largest_force_eV_per_angstrom": 0.096, "relaxation_settled": true, "thickest_mixed_layer_angstrom": 0.0, "contact_atoms": 68, "contact_atoms_over_3.6_angstrom_from_the_semiconductors": 45, "structure_from_the_learned_potential": {"lattice_angstrom": [[-7.62, 0.0, 0.0], [-3.81, -10.776, 0.0], [-0.491, 1.747, 42.254]], "species": ["Nb", "Nb", "Nb", "Nb", "Ge", "Nb", "Ge", "Nb", "Ge", "Nb", "Nb", "Nb", "Ge", "Ge", "Nb", "Ge", "Nb", "Nb", "Nb", "Nb", "S", "Zn", "S", "S", "Zn", "Zn", "S", "Zn", "S", "S", "S", "Zn", "Zn", "S", "Zn", "Zn", "S", "S", "Zn", "S", "Zn", "S", "S", "Zn", "Zn", "Zn", "Zn", "Zn", "S", "Zn", "S", "S", "S", "S", "S", "S", "S", "Zn", "Zn", "Zn", "Zn", "S", "S", "S", "S", "Zn", "Zn", "Zn", "Zn", "S", "S", "S", "S", "Zn", "Zn", "Zn", "Zn", "S", "S", "S", "S", "Zn", "Zn", "Zn", "Zn", "S", "S", "S", "S", "Zn", "Zn", "Zn", "Zn", "S", "S", "S", "S", "Zn", "Zn", "Zn", "Zn", "S", "S", "S", "S", "Zn", "Zn", "Zn", "Zn", "S", "S", "S", "S", "Zn", "Zn", "Zn", "Zn", "Zn", "Zn", "S", "S", "S", "Zn", "Zn", "S", "Zn", "Zn", "S", "S", "S", "Zn", "S", "S", "Zn", "S", "S", "Nb", "Nb", "Nb", "Nb", "Nb", "Nb", "Ge", "Ge", "Ge", "Nb", "Nb", "Nb", "Nb", "Nb", "Ge", "Ge", "Ge", "Nb", "Nb", "Nb", "Nb", "Nb", "Nb", "Nb", "Nb", "Nb", "Nb", "Ge", "Ge", "Ge", "Nb", "Nb", "Nb", "Nb", "Nb", "Nb", "Nb", "Nb", "Nb", "Ge", "Ge", "Ge", "Nb", "Nb", "Nb", "Nb", "Nb", "Nb"], "cartesian_positions_angstrom": [[-2.389, -5.815, -17.962], [-4.366, -3.993, -17.946], [-8.075, -7.627, -17.882], [-6.071, -9.426, -17.854], [-7.126, -4.966, -17.9], [-6.188, -2.257, -17.741], [-3.293, -1.342, -17.734], [-0.412, -0.436, -17.682], [-3.223, -8.512, -17.742], [-5.113, -6.806, -16.388], [-1.383, -3.262, -16.152], [-8.968, -10.271, -16.11], [-3.484, -4.863, -15.665], [-7.038, -8.54, -15.567], [-9.603, -7.179, -15.416], [-7.031, -1.439, -15.319], [-2.253, -0.413, -15.287], [-6.273, -4.271, -15.327], [-4.302, -2.306, -15.232], [-4.172, -9.228, -15.207], [-8.434, -5.128, -14.457], [-6.804, -6.722, -13.965], [-2.207, -2.431, -13.905], [-9.746, -9.115, -13.726], [-4.322, -6.164, -13.738], [-4.263, -0.156, -13.439], [-5.163, -3.716, -13.236], [-7.673, -0.439, -13.206], [-5.613, -9.717, -13.139], [-7.483, -6.85, -11.618], [-3.802, -6.787, -11.536], [-9.468, -8.038, -11.492], [-2.054, -2.479, -11.478], [-3.936, -1.124, -11.317], [-5.644, -8.194, -11.272], [-5.66, -2.672, -11.254], [-7.597, -1.428, -11.223], [-1.92, -4.036, -9.719], [-7.617, -5.411, -9.694], [-9.54, -9.348, -9.554], [-3.798, -5.417, -9.605], [-5.705, -4.104, -9.486], [-5.687, -9.45, -9.382], [-7.58, 0.031, -9.408], [-3.839, 0.093, -9.378], [-1.899, -2.741, -7.7], [-5.71, -2.735, -7.579], [-9.526, -8.04, -7.612], [-7.632, -6.686, -7.699], [-5.714, -8.012, -7.558], [-3.798, -6.693, -7.645], [-3.808, -1.379, -7.597], [-7.61, -1.385, -7.584], [-9.521, -9.424, -5.738], [-5.716, -9.421, -5.71], [-5.717, -4.068, -5.694], [-1.901, -4.032, -5.753], [-7.632, -5.398, -5.722], [-3.796, -5.382, -5.701], [-3.806, -0.003, -5.694], [-0.001, 0.003, -5.692], [-7.62, -6.735, -3.81], [-3.81, -6.735, -3.81], [-3.81, -1.347, -3.81], [-7.62, -1.347, -3.81], [-5.715, -2.694, -3.81], [-1.905, -2.694, -3.81], [-5.715, -8.082, -3.81], [-9.525, -8.082, -3.81], [-5.715, -4.041, -1.905], [-1.905, -4.041, -1.905], [-5.715, -9.429, -1.905], [-9.525, -9.429, -1.905], [-3.81, 0.0, -1.905], [0.0, 0.0, -1.905], [-3.81, -5.388, -1.905], [-7.62, -5.388, -1.905], [-3.81, -1.347, 0.0], [-7.62, -1.347, 0.0], [-3.81, -6.735, 0.0], [-7.62, -6.735, 0.0], [-5.715, -8.082, 0.0], [-9.525, -8.082, 0.0], [-1.905, -2.694, 0.0], [-5.715, -2.694, 0.0], [-5.715, -9.429, 1.905], [-9.525, -9.429, 1.905], [-1.905, -4.041, 1.905], [-5.715, -4.041, 1.905], [-3.81, -5.388, 1.905], [-7.62, -5.388, 1.905], [0.0, 0.0, 1.905], [-3.81, 0.0, 1.905], [-3.81, -6.735, 3.81], [-7.62, -6.735, 3.81], [-7.62, -1.347, 3.81], [-3.81, -1.347, 3.81], [-1.905, -2.694, 3.81], [-5.715, -2.694, 3.81], [-9.525, -8.082, 3.81], [-5.715, -8.082, 3.81], [-1.899, -4.04, 5.701], [-5.715, -4.029, 5.718], [-9.526, -9.45, 5.688], [-5.719, -9.427, 5.743], [-0.009, -0.01, 5.736], [-3.806, -0.006, 5.733], [-7.615, -5.394, 5.71], [-3.809, -5.384, 5.709], [-3.816, -6.773, 7.573], [-7.606, -6.786, 7.616], [-3.809, -1.305, 7.678], [-7.63, -1.314, 7.679], [-5.713, -2.642, 7.604], [-9.539, -8.107, 7.578], [-1.925, -2.686, 7.616], [-5.685, -8.142, 7.71], [-7.733, -5.087, 9.133], [-3.734, -5.426, 9.475], [-5.711, -4.088, 9.439], [-9.488, -9.438, 9.485], [-1.977, -3.953, 9.502], [-3.776, 0.016, 9.626], [-7.605, 0.012, 9.633], [-5.695, -9.421, 9.699], [-5.734, -2.731, 11.265], [-9.565, -8.001, 11.27], [-3.752, -6.669, 11.377], [-7.539, -1.322, 11.598], [-3.97, -1.232, 11.663], [-5.408, -8.243, 11.756], [-7.582, -7.064, 12.123], [-9.042, -4.275, 12.518], [-1.951, -1.816, 12.669], [-5.031, -4.123, 13.066], [-10.198, -9.4, 13.089], [-6.92, -0.784, 14.071], [-4.561, -1.932, 14.175], [-8.625, -5.963, 14.282], [-6.584, -7.655, 14.299], [-2.947, -4.08, 14.396], [-4.677, -9.429, 14.41], [-7.831, -3.266, 14.449], [-7.297, -10.187, 14.48], [-3.802, -6.756, 14.49], [-9.437, -8.628, 15.305], [-5.79, -4.941, 15.298], [-1.906, -1.361, 15.457], [-4.768, -0.399, 16.75], [-6.612, -2.296, 16.772], [-7.606, -6.784, 16.807], [-3.776, -10.381, 16.826], [-3.842, -3.146, 16.818], [-8.595, -4.103, 16.839], [-4.735, -7.67, 16.875], [-2.829, -5.884, 16.869], [-6.602, -9.443, 16.934], [-5.702, -4.975, 18.034], [-1.884, -1.389, 18.074], [-9.518, -8.568, 18.07], [-6.634, -0.453, 19.336], [-6.632, -7.654, 19.376], [-2.832, -4.062, 19.341], [-7.588, -3.174, 19.351], [-7.621, -10.363, 19.407], [-3.794, -6.769, 19.417], [-4.77, -2.279, 19.308], [-4.75, -9.476, 19.392], [-8.57, -5.899, 19.352], [-5.713, -4.97, 20.626], [-1.877, -1.37, 20.641], [-9.51, -8.573, 20.672], [-6.662, -2.271, 21.899], [-6.613, -9.498, 21.976], [-2.813, -5.896, 21.943], [-3.798, -3.158, 21.819], [-3.794, -10.357, 21.938], [-7.612, -6.791, 21.883], [-8.58, -4.061, 21.882], [-4.774, -0.433, 21.954], [-4.745, -7.669, 21.957], [-5.676, -4.988, 23.187], [-1.888, -1.376, 23.278], [-9.491, -8.574, 23.326]]}, "structure_relaxed_in_r2scan": {"lattice_angstrom": [[-7.62, 0.0, 0.0], [-3.81, -10.776, 0.0], [-0.537, 1.751, 42.265]], "species": ["Nb", "Nb", "Nb", "Nb", "Ge", "Nb", "Ge", "Nb", "Ge", "Nb", "Nb", "Nb", "Ge", "Ge", "Nb", "Ge", "Nb", "Nb", "Nb", "Nb", "S", "Zn", "S", "S", "Zn", "Zn", "S", "Zn", "S", "S", "S", "Zn", "Zn", "S", "Zn", "Zn", "S", "S", "Zn", "S", "Zn", "S", "S", "Zn", "Zn", "Zn", "Zn", "Zn", "S", "Zn", "S", "S", "S", "S", "S", "S", "S", "Zn", "Zn", "Zn", "Zn", "S", "S", "S", "S", "Zn", "Zn", "Zn", "Zn", "S", "S", "S", "S", "Zn", "Zn", "Zn", "Zn", "S", "S", "S", "S", "Zn", "Zn", "Zn", "Zn", "S", "S", "S", "S", "Zn", "Zn", "Zn", "Zn", "S", "S", "S", "S", "Zn", "Zn", "Zn", "Zn", "S", "S", "S", "S", "Zn", "Zn", "Zn", "Zn", "S", "S", "S", "S", "Zn", "Zn", "Zn", "Zn", "Zn", "Zn", "S", "S", "S", "Zn", "Zn", "S", "Zn", "Zn", "S", "S", "S", "Zn", "S", "S", "Zn", "S", "S", "Nb", "Nb", "Nb", "Nb", "Nb", "Nb", "Ge", "Ge", "Ge", "Nb", "Nb", "Nb", "Nb", "Nb", "Ge", "Ge", "Ge", "Nb", "Nb", "Nb", "Nb", "Nb", "Nb", "Nb", "Nb", "Nb", "Nb", "Ge", "Ge", "Ge", "Nb", "Nb", "Nb", "Nb", "Nb", "Nb", "Nb", "Nb", "Nb", "Ge", "Ge", "Ge", "Nb", "Nb", "Nb", "Nb", "Nb", "Nb"], "cartesian_positions_angstrom": [[-2.359, -5.848, -17.949], [-4.245, -3.982, -17.935], [-8.078, -7.631, -17.894], [-6.06, -9.398, -17.862], [-7.063, -4.97, -17.945], [-6.13, -2.277, -17.779], [-3.267, -1.313, -17.745], [-0.401, -0.439, -17.713], [-3.218, -8.537, -17.748], [-5.084, -6.824, -16.344], [-1.39, -3.239, -16.124], [-8.94, -10.278, -16.103], [-3.453, -4.891, -15.664], [-7.022, -8.548, -15.593], [-9.599, -7.172, -15.365], [-6.984, -1.407, -15.397], [-2.227, -0.395, -15.27], [-6.241, -4.269, -15.351], [-4.32, -2.316, -15.216], [-4.174, -9.225, -15.187], [-8.404, -5.08, -14.399], [-6.82, -6.717, -13.969], [-2.224, -2.402, -13.913], [-9.749, -9.122, -13.693], [-4.36, -6.148, -13.706], [-4.236, -0.085, -13.422], [-5.157, -3.703, -13.235], [-7.706, -0.466, -13.237], [-5.643, -9.688, -13.107], [-7.516, -6.862, -11.594], [-3.835, -6.794, -11.508], [-9.5, -8.046, -11.502], [-2.077, -2.487, -11.482], [-3.961, -1.131, -11.32], [-5.669, -8.204, -11.254], [-5.687, -2.692, -11.268], [-7.614, -1.435, -11.233], [-1.937, -4.043, -9.713], [-7.636, -5.424, -9.702], [-9.559, -9.355, -9.549], [-3.816, -5.417, -9.6], [-5.725, -4.11, -9.481], [-5.705, -9.466, -9.367], [-7.593, 0.024, -9.418], [-3.862, 0.086, -9.385], [-1.909, -2.742, -7.707], [-5.721, -2.735, -7.584], [-9.536, -8.042, -7.613], [-7.643, -6.691, -7.691], [-5.726, -8.012, -7.557], [-3.81, -6.698, -7.639], [-3.82, -1.383, -7.598], [-7.619, -1.389, -7.587], [-9.526, -9.426, -5.737], [-5.721, -9.423, -5.707], [-5.721, -4.066, -5.692], [-1.906, -4.032, -5.752], [-7.636, -5.397, -5.728], [-3.8, -5.381, -5.705], [-3.811, -0.005, -5.703], [-0.006, 0.001, -5.701], [-7.62, -6.735, -3.81], [-3.81, -6.735, -3.81], [-3.81, -1.347, -3.81], [-7.62, -1.347, -3.81], [-5.715, -2.694, -3.81], [-1.905, -2.694, -3.81], [-5.715, -8.082, -3.81], [-9.525, -8.082, -3.81], [-5.715, -4.041, -1.905], [-1.905, -4.041, -1.905], [-5.715, -9.429, -1.905], [-9.525, -9.429, -1.905], [-3.81, 0.0, -1.905], [0.0, 0.0, -1.905], [-3.81, -5.388, -1.905], [-7.62, -5.388, -1.905], [-3.81, -1.347, 0.0], [-7.62, -1.347, 0.0], [-3.81, -6.735, 0.0], [-7.62, -6.735, 0.0], [-5.715, -8.082, 0.0], [-9.525, -8.082, 0.0], [-1.905, -2.694, 0.0], [-5.715, -2.694, 0.0], [-5.715, -9.429, 1.905], [-9.525, -9.429, 1.905], [-1.905, -4.041, 1.905], [-5.715, -4.041, 1.905], [-3.81, -5.388, 1.905], [-7.62, -5.388, 1.905], [0.0, 0.0, 1.905], [-3.81, 0.0, 1.905], [-3.81, -6.735, 3.81], [-7.62, -6.735, 3.81], [-7.62, -1.347, 3.81], [-3.81, -1.347, 3.81], [-1.905, -2.694, 3.81], [-5.715, -2.694, 3.81], [-9.525, -8.082, 3.81], [-5.715, -8.082, 3.81], [-1.899, -4.042, 5.692], [-5.718, -4.028, 5.714], [-9.527, -9.45, 5.682], [-5.723, -9.426, 5.738], [-0.014, -0.004, 5.74], [-3.806, -0.004, 5.739], [-7.614, -5.394, 5.718], [-3.812, -5.378, 5.708], [-3.821, -6.78, 7.554], [-7.613, -6.786, 7.621], [-3.811, -1.308, 7.672], [-7.633, -1.312, 7.67], [-5.718, -2.634, 7.601], [-9.543, -8.106, 7.576], [-1.925, -2.68, 7.603], [-5.693, -8.14, 7.717], [-7.746, -5.114, 9.177], [-3.754, -5.409, 9.437], [-5.729, -4.088, 9.433], [-9.486, -9.443, 9.476], [-1.989, -3.952, 9.479], [-3.783, -0.002, 9.647], [-7.605, 0.014, 9.634], [-5.703, -9.436, 9.688], [-5.721, -2.743, 11.269], [-9.558, -7.967, 11.239], [-3.774, -6.669, 11.312], [-7.518, -1.288, 11.604], [-3.993, -1.234, 11.675], [-5.426, -8.246, 11.743], [-7.57, -7.017, 12.034], [-9.0, -4.256, 12.493], [-1.945, -1.874, 12.583], [-5.004, -4.142, 13.08], [-10.221, -9.321, 13.083], [-6.883, -0.68, 14.103], [-4.628, -2.015, 14.266], [-8.551, -5.877, 14.258], [-6.645, -7.673, 14.255], [-2.886, -4.074, 14.384], [-4.713, -9.419, 14.376], [-7.724, -3.195, 14.519], [-7.305, -10.249, 14.508], [-3.772, -6.749, 14.55], [-9.419, -8.627, 15.286], [-5.766, -4.945, 15.301], [-1.857, -1.369, 15.423], [-4.776, -0.416, 16.788], [-6.596, -2.28, 16.855], [-7.6, -6.784, 16.82], [-3.792, -10.389, 16.824], [-3.826, -3.165, 16.832], [-8.574, -4.086, 16.845], [-4.7, -7.681, 16.872], [-2.842, -5.873, 16.898], [-6.614, -9.447, 16.954], [-5.682, -4.977, 18.049], [-1.913, -1.38, 18.087], [-9.526, -8.572, 18.05], [-6.626, -0.439, 19.352], [-6.613, -7.646, 19.39], [-2.822, -4.059, 19.353], [-7.615, -3.179, 19.35], [-7.625, -10.371, 19.42], [-3.796, -6.778, 19.432], [-4.8, -2.291, 19.332], [-4.771, -9.493, 19.402], [-8.597, -5.917, 19.371], [-5.733, -4.984, 20.633], [-1.872, -1.36, 20.659], [-9.505, -8.58, 20.673], [-6.669, -2.266, 21.891], [-6.63, -9.479, 21.982], [-2.838, -5.885, 21.956], [-3.79, -3.166, 21.84], [-3.783, -10.363, 21.962], [-7.617, -6.797, 21.895], [-8.574, -4.081, 21.865], [-4.757, -0.461, 21.96], [-4.755, -7.692, 21.964], [-5.675, -5.001, 23.201], [-1.891, -1.367, 23.318], [-9.504, -8.554, 23.324]]}}], "notes_on_the_results": {"notes": ["in cells 1, 2, 3 and 4 the two interfaces together are rich in the semiconductor's anions, as the search could choose among a face's endings and add atoms; a real contact with fewer to draw on could have another barrier", "the search could add or remove atoms at the chemical potentials given, as if from a reservoir, and the interface energy includes what that gained; had the two crystals been their only source, with pure elements left over, the same cells would give 1.35 J/m², or less if those elements reacted in turn", "the calculated gap is 0.2 to 0.4 eV narrower than the measured one"]}, "run_times": ["structure search with the learned potential PET-MAD, 4 runs (82 to 195 atoms): 304 to 1,058 s each on 16 vCPUs (AMD EPYC, Intel Xeon).", "r²SCAN relaxation in our DFT code, 3 runs (82 to 184 atoms): 210 to 433 s each on 16 vCPUs (AMD EPYC).", "r²SCAN single point in our DFT code (123 atoms): 360 s on 16 vCPUs (AMD EPYC).", "r²SCAN single point in our DFT code (82 atoms): 95 s on 16 vCPUs (AMD EPYC).", "r²SCAN relaxation in our DFT code (195 atoms): 586 s on 60 vCPUs (AMD EPYC).", "r²SCAN single point in our DFT code, 2 runs (184 to 195 atoms): 188 to 202 s each on 60 vCPUs (AMD EPYC, Intel Xeon)."]}